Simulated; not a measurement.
{"formula": "Ru2TiGe", "space_group": "P4/mmm", "property": "optical response and colour of a metal", "method": {"name": "r²SCAN", "program": "dft", "known_error": "In our tests on 21 metals, its reflectance near 633 nm missed the measured one by 4 percentage points in the median, but by 19 to 28 in copper, TiN and AuAl₂, and in an earlier test by 38 in VN."}, "notes": ["The spectrum is that of independent particles, without local fields or spin–orbit coupling. The free electrons' damping isn't calculated, but taken as 0.1 eV. The transitions between bands are smeared by 0.1 eV, and their lifetimes, which would smooth peaks and dips, are left out.", "A reflectance is a flat surface's at normal incidence, and the colour is that of its mirror reflection in daylight. They and ε are means over polarisations. The film is free-standing and has that mean ε, and the sunlight is AM1.5G. The sphere is far smaller than the wavelength, and a value for a range is a mean over photon energy. The dip is the lowest clear local minimum from 390 to 750 nm, and its place is only rough."], "caution": "Some of these results are doubtful; see the notes after them.", "values": {"unscreened_plasma_energy_of_free_electrons_eV": null, "polarisation_of_plasmon_and_onset": "none, as they are those of the mean ε", "lowest_plasmon_eV": null, "interband_onset_eV": null, "reflectance_percent": {"450 nm": 57, "550 nm": 53, "633 nm": 52, "650 nm": 52}, "permittivity_at_633_nm": {"ε1": 22, "ε2": 23}, "dip_in_reflectance": {"wavelength_nm": 390, "reflectance_percent": 53}, "interband_ε2": {"0.5 eV": 3.5, "0.75 eV": 11, "1 eV": 28, "1.25 eV": 24, "1.5 eV": 22, "2 eV": 23, "3 eV": 26, "5 eV": 14}, "colour_CIELAB": {"L*": 78, "a*": 0, "b*": -4, "C*": 4}, "sunlight_absorbed_by_an_opaque_piece_percent": 46, "daylight_through_a_10_nm_film_percent": 15, "width_of_hyperbolic_range_eV": 0.0, "absorption_of_a_small_sphere_in_water_um2_per_um3": {"400 to 700 nm": 6.4, "700 to 1350 nm": 2.4}, "mean_interband_ε2_from_800_to_2500_nm": 19}, "structure": {"cell": {"a": 4.226, "c": 3.091}, "sites": [["Ru", "2e", 0, 0.5, 0.5], ["Ti", "1a", 0, 0, 0], ["Ge", "1c", 0.5, 0.5, 0]], "relaxed_in": "r²SCAN", "starting_structure": "a calculated one from the Open Quantum Materials Database"}, "ground_state": {"method": "r²SCAN", "program": "dft", "energy_above_hull_meV_per_atom": 85, "magnetic_order": "none"}, "notes_on_the_results": {"notes": ["In this method it is a semimetal, whose few free carriers depend on how the Fermi level is smeared. Their plasma energy comes out about 1.3 eV (1.3 across c and 1.2 along c), which is too rough to count as a value, and the plasmon gets none either.", "Up to 8 eV, the mean ε₂ of the transitions between bands has local peaks of 28 at 1.0 eV and 33 at 2.6 eV. It is already over 1 at 0.3 eV, the lowest energy that is looked at, so no onset is given.", "At 633 nm, depending on the polarisation, it reflects 53% across c and 49% along c, a contrast of 5 points by the unrounded values.", "The absorption of a small sphere of it in water has no strong, clear peak between 0.5 and 5 eV, but rises to 40 μm² per μm³ by 5 eV. The sphere's plasmon needs ε₁ near −3.5 and a small ε₂.", "From 3.60 eV to 4.00 eV, ε₁ is negative for one polarisation and positive for another, and that is the widest of several such stretches. But to count as hyperbolic it has to be larger in size than ε₂ in both, and no such range is 0.05 eV wide. Within that stretch it comes nearest at 3.77 eV, where ε is −2.3 + 22i across c and 2.1 + 20i along c.", "The remaining notes are on the crystal's structure and ground state.", "The crystal lies 85 meV per atom above another structure of this formula, one from the Materials Project in space group Fm-3m."]}, "run_times": {"this_property": ["r²SCAN single point with independent-particle optics (4 atoms, 1,000 k-points, 63 bands, k·p interpolation between the k-points): 36 s on 4 vCPUs (AMD EPYC)."]}}